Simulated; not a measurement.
{"formula": "Li2ThBr6", "space_group": "P-31m", "property": "refractive index and optical absorption", "method": {"name": "r²SCAN+rVV10 by independent particles, moved to HSE06's gap, without excitons, local fields, phonons or spin–orbit coupling", "program": "dft", "known_error": "In our tests on 54 crystals with direct gaps over 1.2 eV, it missed the refractive index measured below the gap by 3% on average, while Abbe numbers were about a quarter too high, and absorption near the edge was often only half the measured."}, "notes": ["Local fields would lower the index and the absorption most for light polarised perpendicular to its layers. In our tests on four layered semiconductors, that index less the one within the layers was 0.2 to 0.6 too high, so a large birefringence may be half the real one, and a small one many times too small or of the wrong sign.", "The onsets rest on HSE06's gap, which is too narrow in such halides, and leave out excitons, which lower a real edge and so take back part of that error. In our tests on five, that gap lay from 1.5 eV under the measured edge of absorption to 0.3 above it.", "The remaining notes are on the crystal's structure and ground state.", "The gap of a halide in r²SCAN+rVV10 is typically 25 to 35% too narrow, by our tests.", "With spin–orbit coupling a gap in r²SCAN+rVV10 is usually too narrow, so it needn't be nearer the real one than the gap without."], "caution": "Some of these results are doubtful; see the notes after them.", "values": {"refractive_index_at_long_wavelengths": 1.86, "electronic_permittivity": 3.47, "refractive_index_at_589_nm": 1.9, "refractive_index_at_589_nm_by_polarisation": {"across c": 1.92, "along c": 1.87}, "birefringence_at_long_wavelengths": 0.038, "birefringence_at_589_nm": 0.042, "abbe_number": 31, "onset_of_direct_absorption_at_1_per_μm_eV": 5.51, "onset_above_band_gap_eV": 0.18, "onset_of_direct_absorption_at_10_per_μm_eV": 5.65, "direct_absorption_at_589_nm_per_μm": 0, "efficiency_of_an_ideal_solar_cell_0.5_μm_thick_by_direct_absorption_percent": 0.0}, "structure": {"cell": {"a": 6.921, "c": 6.333}, "sites": [["Li", "2c", "1/3", "2/3", 0], ["Th", "1a", 0, 0, 0], ["Br", "6k", 0.3433, 0, 0.2465]], "relaxed_in": "r²SCAN+rVV10", "starting_structure": "a guess, made by putting other elements into another crystal's structure, and relaxing or resizing it with learned potentials"}, "ground_state": {"method": "r²SCAN+rVV10", "program": "dft", "energy_above_hull_meV_per_atom": 22, "magnetic_order": "none"}, "notes_on_the_results": {"notes": ["Every transition is moved up by 0.98 eV, which makes the least direct gap 5.44 eV, as in HSE06. The band gap in HSE06 is 5.34 eV, and without phonons nothing is absorbed between the two.", "The transition across r²SCAN+rVV10's least direct gap, at Γ, is forbidden or nearly so: its Kane energy 2|p|²/m is under 0.01 eV. The first transition at that point whose mean Kane energy is 1 eV or more lies 0.67 eV higher.", "Some polarisation reaches 1 per μm at 5.50 eV, and at 5.61 eV all of them do, a spread of 0.11 eV. By axis, it is first reached at 5.50 eV across c and 5.61 eV along c.", "Up to 12 eV, the mean ε₂, smoothed by 0.1 eV, has peaks of 5.2 at 6.6 eV, 5.4 at 8.9 eV, 5.8 at 10.0 eV and 4.8 at 11.3 eV.", "Spin–orbit coupling, which is left out, narrows the least direct gap by 0.09 eV, and may move the onsets by as much."]}, "run_times": {"this_property": ["HSE06 single point with band energies (9 atoms, 3×3×3 k-mesh, bands at 6 k-points): 12 s on 16 vCPUs (AMD EPYC).", "r²SCAN+rVV10 single point with independent-particle optics (9 atoms, 80 k-points, 89 bands, k·p interpolation between the k-points): 40 s on 4 vCPUs (AMD EPYC).", "r²SCAN+rVV10 single point with independent-particle optics (9 atoms, 80 k-points, 1 k-point for the optics, 35 empty bands): 13 s on 4 vCPUs (AMD EPYC).", "Together these used 6.7 vCPU-minutes."]}}